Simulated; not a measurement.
{"formula": "Co3Se4O10Cl2", "space_group": "C2/m", "property": "lattice thermal conductivity", "of": {"temperature_K": 600}, "method": {"name": "the phonons' Boltzmann equation with three-phonon, four-phonon and isotope scattering but none by spins, and wave-like tunnelling between branches, on forces from r²SCAN+U", "program": "The DFT code, phono3py 4.13 and FourPhonon 1.3, with our own scripts for the force constants", "known_error": "In our tests near 300 K, some in PBEsol, crystals that were too anharmonic for this method or had imaginary modes came out at 0.3 to 4 times the measured value."}, "notes": ["The crystal is taken as perfectly ordered, and any mixing of its elements on one kind of site, as in a solid solution, would usually lower the conductivity, and greatly if their masses differ widely.", "An element's sites are numbered in the order in which the structure lists them.", "Wavevectors q are in the reciprocal axes of the conventional cell. After ≡ comes the shortest equivalent one.", "The remaining notes are on the crystal's structure and ground state.", "In our tests on oxides, the gap in r²SCAN with a U missed measured ones by 0.5 eV on average, and was about as often too wide as too narrow.", "r²SCAN+U can choose the wrong magnetic order, or give one to a crystal that really has none."], "caution": "Some of these results are doubtful; see the notes after them.", "structure": {"cell": {"a": 7.261, "b": 13.992, "c": 5.88, "beta": 107.32}, "sites": [["Co", "2a", 0, 0, 0], ["Co", "4h", 0, 0.1285, 0.5], ["Se", "8j", 0.1521, 0.3386, 0.7749], ["Cl", "4i", 0.2103, 0, 0.7482], ["O", "4h", 0, 0.387, 0.5], ["O", "8j", 0.1403, 0.1085, 0.2363], ["O", "8j", 0.1877, 0.2253, 0.7126]], "relaxed_in": "r²SCAN+U (U = 2.3 eV on Co)", "starting_structure": "a calculated one from the Materials Project"}, "values": {"conductivity_W_per_m_K": null}, "ground_state": {"method": "r²SCAN+U", "program": "dft", "energy_above_hull_meV_per_atom": 0, "magnetic_order": "ferrimagnetic"}, "notes_on_the_results": {"notes": ["Those differ slightly, which adds to the error of any difference between the runs, and can by itself fail a check.", "The conductivity isn't settled, since at 600 K the calculated widths of its phonons are on average 20.6% of their frequencies, counting none as over 100%, and we trust this perturbation theory only up to 8%. Without four-phonon scattering, whose calculated rates are unsure once they are so high, the mean width would be 6.9%. The fitted force constants give no imaginary phonon.", "The solution itself came to 0.77 W/(m K), as a mean over directions. That and the figures below may be far off, and count as no values. In our tests, crystals that were too anharmonic mostly came out at 0.4 to 0.9 times their measured conductivities, but CuI at 4 times. The force constants were fitted to the forces in 74 randomly displaced supercells, with Born charges found by perturbation theory with PBEsol+U, on the crystal as relaxed in that, with a U of 3.32 eV on Co.", "By direction, the solution came to 0.69 W/(m K) along a, 0.85 along b and 0.70 along c, and its principal values are 0.60, 0.85 and 0.88. The lowest lies 35° from a.", "The forces are those of the ferrimagnetic state that was calculated, at 0 K. Its spins or orbitals then have less symmetry than the crystal, so the fit averages the force constants over their domains, and misses the harmonic forces by 0.4%. Heat that the spins carry is left out, and so is their scattering of phonons. That scattering would lower the lattice's part, above all where the spins are disordered. In our test at 300 K, MnF₂, MnO and MnTe, and NiO and Fe₂O₃ with a U, came out at 0.7 to 1.4 times their measured conductivities, but Cr₂O₃ at 3.4 times.", "The heat capacity is 2.57 MJ/(m³ K). In displacements as large as classical thermal motion's, the cubic forces are 24% of the harmonic ones. The strongest bonds set that figure, which says little of a loosely held atom. Over all the modes, most of which carry little heat, the phonons' widths are on average 20.6% of their frequencies, and would be 6.9% without four-phonon scattering. Four-phonon collisions make 44% of the scattering of those that carry the heat.", "Half of the heat is carried by phonons below 39 cm⁻¹, and nine tenths below 373, in a spectrum that reaches 898 and whose widest gap runs from 489 to 577. Half is carried by free paths of over 3.4 nm, in modes that hold 0.40% of the heat capacity. Half is carried by phonons that are faster than 2.2 km/s, and half by those that live longer than 1.3 ps. These medians follow whichever modes still carry the heat, so more scattering can raise them.", "By frequency, in steps of 100 cm⁻¹ from zero, the shares of the heat are 70, 12, 6, 3, 1, 0 and 4%, with 4% above 700. By branch, counted from the lowest at each wavevector, the first 6 carry 11, 30, 24, 2, 1 and 1%, and the other 51 together 31%.", "These are the 8 modes with the largest shares of the heat on this mesh of 378 wavevectors, each with its number of equivalent wavevectors, its frequency, speed and lifetime, and their joint share: branch 3 at q = (0, 0, 1/9), ×2, 28 cm⁻¹, 4.1 km/s, 9.2 ps, 7.4%; branch 3 at q = (0, 1/3, 0), ×2, 39 cm⁻¹, 4.5 km/s, 4.0 ps, 5.2%; branch 2 at q = (0, 0, 1/9), ×2, 16 cm⁻¹, 2.5 km/s, 11 ps, 3.5%; branch 2 at q = (1/7, 0, 0), ×2, 17 cm⁻¹, 2.6 km/s, 9.6 ps, 3.2%; branch 2 at q = (1/7, 0, −1/9), ×2, 16 cm⁻¹, 2.0 km/s, 15 ps, 3.1%; branch 2 at q = (0, 1/3, 1/9), ×4, 26 cm⁻¹, 2.4 km/s, 5.2 ps, 2.9%; branch 2 at q = (1/7, 1/3, 0), ×4, 26 cm⁻¹, 2.3 km/s, 5.3 ps, 2.8%; branch 2 at q = (1/7, 1/3, −1/9), ×4, 30 cm⁻¹, 2.5 km/s, 4.4 ps, 2.5%. The modes nearest Γ also stand for the longer waves that the mesh misses, so their shares, and those of the lowest frequencies, depend on the mesh. The four-phonon rates are sampled at random, so the lifetime and share of a mode that is scattered mostly that way can be far off.", "It would be 57% higher without four-phonon scattering, the same with one isotope of each element, and the same by relaxation times, which treat every collision as resisting the flow. Tunnelling between modes gives 66% of it, or 0.51 W/(m K), which is left out of the shares of the heat above. Our own correction for the longest sound waves, which phono3py's mesh samples poorly, gives 6% of the conductivity. In grains of 100 nm, whose walls scatter every phonon, it is 0.75 W/(m K), or 97% as much. That includes 0.51 W/(m K) of tunnelling, which was calculated again with the walls' scattering added to the modes' widths. Of the heat in those grains, tunnelling aside, half is carried below 43 cm⁻¹ and nine tenths below 454, and the lowest three branches carry 62%. With tunnelling, the conductivity within such a grain is 0.67 W/(m K) along a, 0.83 along b and 0.66 along c. Tunnelling isn't calculated again for the mean values without four-phonon scattering and with one isotope of each element, but is held at 0.51 W/(m K).", "By the fitted force constants, the lowest optical mode at Γ is 67 cm⁻¹, with 42% of its kinetic energy on Se, 38% on O (29% on O1) and 12% on Co; and the lowest mode of the waves that double the cell, at the zone-boundary point q = (1, 0, 0) ≡ (0, 1, 0), is 20 cm⁻¹, with 67% of its kinetic energy on Se and 24% on O. Under 40 cm⁻¹ the fit can be off by tens of cm⁻¹, and can hide a weak instability. A mode can be low because its atoms are heavy, so these shares needn't show which atom is held most loosely.", "At 600 K its phonons are strongly damped. Heat then also shifts their frequencies, which is left out, and can change the value by a third or more.", "A separate calculation of its harmonic spectrum, by frozen waves, found no imaginary mode at its own wavevectors."]}, "run_times": {"this_property": ["Drawing of randomly displaced supercells: 2 s on 4 vCPUs (AMD EPYC).", "r²SCAN+U single point, 68 runs (spin-polarised): from 31 s (57 atoms, 4 k-points) to 8.3 min (95 atoms, 2×2×2 k-mesh) on 16 vCPUs, summing to 3.2 h.", "r²SCAN+U single point, 6 runs (spin-polarised): from 13 min (76 atoms, 2 k-points) to 27 min (76 atoms, 4 k-points) on 16 vCPUs (AMD EPYC), summing to 2.1 h.", "r²SCAN+U single point, 4 runs (95 atoms, spin-polarised): from 14 min to 29 min (both of those: 4 k-points) on 32 vCPUs, summing to 97 min.", "r²SCAN+U single point, with its SCF unconverged, 4 runs (95 atoms, spin-polarised): from 12 min (4 k-points) to 24 min (6 k-points) on 16 vCPUs (AMD EPYC), summing to 64 min.", "PBEsol+U single point, 4 runs (19 atoms, spin-polarised): from 8 s (24 k-points, light settings) to 33 s (36 k-points) on 4 vCPUs (AMD EPYC), summing to 94 s.", "PBEsol+U search for the lowest filling of the orbitals, 2 runs (19 atoms, 12 k-points, spin-polarised, light settings): 79 s to 1.9 min each on 4 vCPUs (AMD EPYC).", "PBEsol+U relaxation, 2 runs (19 atoms, spin-polarised): 47 s (36 k-points, 9 steps) and 48 s (150 k-points, 2 steps) on 16 vCPUs (AMD EPYC).", "PBEsol+U single point with band energies, 2 runs (19 atoms, 150 k-points, spin-polarised): 29 s (bands at 23 k-points) and 43 s (bands at 68 k-points) on 16 vCPUs (AMD EPYC).", "PBEsol+U DFPT permittivity and Born charges with their ground state (19 atoms, 48 k-points, 256-point k-mesh for the field's response in a reduced basis, spin-polarised): 9.0 min on 32 vCPUs (AMD EPYC).", "phono3py and FourPhonon, phonon Boltzmann transport with three-phonon scattering and randomly sampled four-phonon processes, after a fit of force constants to given forces (19 atoms, 378 three-phonon q-points): 6.2 min on 16 vCPUs (AMD EPYC).", "Together these used 161 vCPU-hours."]}}